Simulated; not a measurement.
{"material": "amorphous Hf₆₁Al₂₂Sc₉Y₈ oxynitride with 9% N", "family": "amorphous high-κ oxides", "design": {"base": "Hf", "second": "Y", "second_percent": 8, "third": "Al", "third_percent": 22, "fourth": "Sc", "fourth_percent": 9, "nitrogen": 9}, "nominal_atomic_percent": {"Al": 8.07, "Hf": 22.37, "N": 5.7, "O": 57.63, "Sc": 3.3, "Y": 2.93}, "method": "The learned potential PET-MAD-S 1.6 cooled 6 melts of about 100 atoms (starting temperature 4400 to 4500 K) at 97 to 99 K/ps, with its pressure corrected to DFT's, to 45% of their starting temperature, and then to 300 K in a few ps. r²SCAN+rVV10 then relaxed each glass's atoms and volume at 0 K. Springs kept the hot anions from pairing. So fast a quench leaves more disorder than a real glass has, and the composition may really crystallise or unmix. VASP then calculated the cells in r²SCAN+rVV10 at one k-point, without spin. A cell counts as relaxed if no force is over 0.15 eV/Å. A learned potential proposes how the ions follow a strain or a field, and directions in which it slides are pinned. That can leave one cell's modulus a fifth too high. The moduli are Voigt's averages, an upper bound. Neighbours are counted within 1.32 times the cation's usual distance to its three nearest anions, and their means are over the cations. The mean bond length averages each kind of bond's median. The formation energy is from the elements' crystals and molecules, whose runs had their own cutoff and k-meshes, with no correction. The electrons' responses are plain r²SCAN's. The spectrum is of independent electrons on a finer mesh, with the empty bands raised by HSE06's shift. Tauc's line is fitted where α is 30,000 to 200,000 per cm, and no gap is given where it ends well below the cells' lowest transitions. The index is at 633 nm, from ε∞ in a finite field, with that spectrum's dispersion.", "check_against_measurements": {"summary": "Against measurements on dense films and bulk glasses of oxides and oxynitrides, this method's mean error, and its root-mean-square error in a change, were: density 1% low and 5% (45 cases); Young's modulus 18% low and 21% (29 cases); index 1% high and 3% (34 cases); dielectric constant κ 3% low and 37% (76 cases); Tauc gap 13% low and 23% (31 cases, and 1 with no value). Over amorphous materials of all sorts, they were 1% high and 2% for 50 bond lengths, and 1% high and 13% for 53 coordination numbers. No formation energy or thermal conductivity was compared.", "properties": {"density": {"bar": "met", "least_change_taken_as_resolved": "12%"}, "Young's modulus": {"bar": "missed, with an error in a change of 21% (23% among films), against a bar of 11% and 64% for predicting no change", "least_change_taken_as_resolved": "26%"}, "refractive index": {"bar": "missed, with an error in a change of 4.1% among films, against a bar of 3.5% and 19% for predicting no change", "least_change_taken_as_resolved": "7%"}, "dielectric constant κ": {"bar": "missed, with an error in a change of 37% (45% among films), against a bar of 15% and 90% for predicting no change", "least_change_taken_as_resolved": "57%"}, "Tauc gap": {"bar": "missed, with an error in a change of 23%, against a bar of 9% and 39% for predicting no change", "least_change_taken_as_resolved": "26%"}, "mean bond length": {"bar": "missed, with an error in a change of 2.7% among films, against a bar of 2% and 22% for predicting no change", "least_change_taken_as_resolved": "4%"}, "mean coordination number": {"bar": "missed, with an error in a change of 13% (15% among films), against a bar of 10% and 69% for predicting no change", "least_change_taken_as_resolved": "17%"}}}, "density_g_per_cm3": {"mean": 7.706, "standard_error": 0.074, "cells": 6}, "youngs_modulus_gpa": {"mean": 155.777, "standard_error": 5.792, "cells": 6}, "refractive_index": {"mean": 2.076, "standard_error": 0.005, "cells": 4}, "static_dielectric_constant": {"mean": 18.517, "standard_error": 0.528, "cells": 4}, "tauc_gap_ev": {"mean": 4.595, "standard_error": 0.119, "cells": 4}, "mean_coordination": {"mean": 5.936, "standard_error": 0.063, "cells": 6}, "mean_bond_length_angstrom": {"mean": 2.09, "standard_error": 0.005, "cells": 6}, "formation_energy_ev_per_atom": {"mean": -3.445, "standard_error": 0.008, "cells": 6}, "reuss_lower_bound_on_youngs_modulus_gpa": 146.874, "neighbours": {"Al": {"N": {"number": 0.562, "median_distance_angstrom": 1.842}, "O": {"number": 3.854, "median_distance_angstrom": 1.811}}, "Hf": {"N": {"number": 0.619, "median_distance_angstrom": 2.107}, "O": {"number": 5.739, "median_distance_angstrom": 2.117}}, "N": {"Al": {"number": 0.794, "median_distance_angstrom": 1.842}, "Hf": {"number": 2.441, "median_distance_angstrom": 2.107}, "Sc": {"number": 0.324, "median_distance_angstrom": 2.148}, "Y": {"number": 0.265, "median_distance_angstrom": 2.496}}, "O": {"Al": {"number": 0.535, "median_distance_angstrom": 1.811}, "Hf": {"number": 2.223, "median_distance_angstrom": 2.117}, "Sc": {"number": 0.315, "median_distance_angstrom": 2.129}, "Y": {"number": 0.327, "median_distance_angstrom": 2.326}}, "Sc": {"N": {"number": 0.55, "median_distance_angstrom": 2.148}, "O": {"number": 5.45, "median_distance_angstrom": 2.129}}, "Y": {"N": {"number": 0.5, "median_distance_angstrom": 2.496}, "O": {"number": 6.278, "median_distance_angstrom": 2.326}}}, "spectrum": {"note": "Near and below the gap it includes the defect states that so fast a quench leaves.", "photon_energy_ev": [3.6, 4.1, 4.6, 5.1, 5.6, 6.1, 6.6, 7.1, 7.6], "epsilon_2": [0.0, 0.005, 0.086, 0.262, 0.808, 1.588, 2.463, 3.557, 4.531]}, "notes_on_the_results": {"remarks": ["HSE06's highest filled and lowest empty levels at Γ, which may be a defect's, lie 4.71, 4.18, 4.55, 3.86 eV apart in the cells. It puts the six levels on each side of the gap 0.98 eV further apart, on average, than r²SCAN does.", "Tauc's line is fitted to the cells' mean r²SCAN spectrum of independent electrons, raised by that much, where α is 30,000 to 200,000 cm⁻¹. α first reaches 10,000 cm⁻¹ at 4.70 eV and 100,000 cm⁻¹ at 5.65 eV.", "The cells' own indices are 2.073, 2.081, 2.064, 2.085, and those cells' mean density is 7.686 g/cm³."]}, "run_times": ["melt and quench on the learned potential PET-MAD-S 1.6 (with VASP's single points, to correct its pressure), 6 runs (98 to 101 atoms): 4,717 to 7,023 s each on 4 vCPUs (AMD EPYC, Intel Xeon).", "r²SCAN+rVV10 relaxation in VASP, 6 runs (98 to 101 atoms): 639 to 2,450 s each on 16 vCPUs (AMD EPYC).", "r²SCAN response to a field in VASP, 4 runs (98 to 101 atoms): 1,404 to 2,978 s each on 16 vCPUs (AMD EPYC, Intel Xeon).", "r²SCAN+rVV10 force constants in VASP, 4 runs (98 to 101 atoms): 682 to 1,915 s each on 16 vCPUs (AMD EPYC).", "r²SCAN+rVV10 elastic constants in VASP, 6 runs (98 to 101 atoms): 855 to 3,315 s each on 16 vCPUs (AMD EPYC).", "HSE06 levels in VASP, 4 runs (98 to 101 atoms): 245 to 401 s each on 16 vCPUs (AMD EPYC, Intel Xeon).", "r²SCAN optical spectrum in VASP, 4 runs (98 to 101 atoms): 664 to 1,474 s each on 16 vCPUs (AMD EPYC)."]}